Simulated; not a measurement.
{"formula": "In2GaSn", "space_group": "Fm-3m", "property": "relaxed structure and formation energy", "method": {"name": "r²SCAN", "program": "dft", "known_error": "On alloys and other crystals with few anions or none in our tests, it missed measured formation enthalpies by 0.05 eV per atom and volumes by 1.5% on average. Its competing phases and elements may have used any of our builds. Put on one zero, their energies agreed within 0.13 meV per atom in nine of ten, but about one magnetic run in fifty ended in another state."}, "notes": ["A learned potential took the relaxation's first steps, and DFT finished it. No distortion of lower symmetry was looked for, except any that an order of spins or orbitals brings, so the crystal may be unstable against one.", "The values with spin–orbit coupling rest on a further run, with no atom moved. All the others leave it out.", "The hull is built from a list of measured and predicted phases of these elements, in the same method. Most of those were relaxed by a learned potential and then loosely by DFT, which in a few left the potential's cell as it was.", "The states at the Fermi level are averaged over about 0.1 eV.", "The formation energy is relative to tetragonal In, α-Ga and grey Sn.", "Our list of phases has no other structure of this formula, so none was compared.", "r²SCAN puts grey tin, the reference for Sn, about 0.1 eV per atom too far below white tin, the metal (against the real difference in Mehl et al., arXiv:2010.07168). So a metal's formation energy can be about 0.1 eV too high for each Sn atom, as our fit to measured intermetallics also finds, with a wide scatter. That changes its energy above the hull only where elemental Sn is a competing phase."], "structure": {"cell": {"a": 7.368}, "sites": [["In", "8c", 0.25, 0.25, 0.25], ["Ga", "4a", 0, 0, 0], ["Sn", "4b", 0.5, 0.5, 0.5]], "relaxed_in": "r²SCAN", "before_relaxation": {"source": "a calculated one from the Alexandria database", "space_group": "Fm-3m", "cell": {"a": 7.42}, "sites": [["In", "8c", 0.25, 0.25, 0.25], ["Ga", "4a", 0, 0, 0], ["Sn", "4b", 0.5, 0.5, 0.5]]}}, "values": {"formation_energy_eV_per_atom": 0.137, "energy_above_hull_meV_per_atom": 137, "cohesive_energy_eV_per_atom": 2.59, "band_gap_eV": 0.0, "states_at_fermi_level_per_eV_per_atom": 0.43, "unenhanced_sommerfeld_coefficient_mJ_per_K2_per_mol_of_atoms": 1.02, "density_g_per_cm3": 6.94, "volume_Å3_per_atom": 25.0, "magnetic_order": "none", "formation_energy_with_spin_orbit_eV_per_atom": 0.138, "band_gap_with_spin_orbit_eV": 0.0, "states_at_fermi_level_with_spin_orbit_per_eV_per_atom": 0.44, "dimensions_of_bonding": 3, "is_polar": false, "nearest_neighbours_Å": {"In–Ga": 3.19, "In–Sn": 3.19}, "neighbours": {"In": "4 Sn at 3.19 Å, 4 Ga at 3.19 Å and 6 In at 3.68 Å", "Ga": "8 In at 3.19 Å [cube]", "Sn": "8 In at 3.19 Å [cube]"}, "shortest_distances_of_other_pairs_Å": {"Ga–Sn": 3.68}, "lowest_mixture_of_other_formulas": [{"formula": "In", "share_of_atoms": 0.5}, {"formula": "Ga", "share_of_atoms": 0.25}, {"formula": "Sn", "share_of_atoms": 0.25}], "energy_above_that_mixture_meV_per_atom": 137}, "notes_on_the_results": {"notes": ["No lower state came from starting with parallel or opposed spins."]}, "run_times": {"relaxation_and_ground_state": ["The learned potential PET-MAD, first guess at the structure, which DFT may not use (4 atoms): 12 s on 4 vCPUs (AMD EPYC).", "r²SCAN single point, 8 runs: from 5 s (4 atoms, 7×7×7 k-mesh, light settings) to 20 s (8 atoms, 216 k-points, spin-polarised, light settings) on 4 vCPUs (Intel Xeon), summing to 70 s.", "r²SCAN relaxation, 2 runs (4 atoms, 4 steps): 8 s (7×7×7 k-mesh) and 16 s (13×13×13 k-mesh) on 4 vCPUs (Intel Xeon).", "r²SCAN single point with band energies (4 atoms, 432 k-points, bands at 96 k-points): 9 s on 4 vCPUs (Intel Xeon).", "r²SCAN single point with density of states (4 atoms, 11×11×11 k-mesh): 11 s on 4 vCPUs (Intel Xeon).", "r²SCAN+SOC single point with density of states (4 atoms, 11×11×11 k-mesh): 9 s on 16 vCPUs (Intel Xeon).", "Together these used 11 vCPU-minutes."]}}